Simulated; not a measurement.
{"formula": "Zr3Ti2Ga3", "space_group": "P6_3/mcm", "property": "vacancy", "of": {"defect": "Zr vacancy", "charge": 0}, "method": {"name": "r²SCAN supercell, relaxed in a fixed cell", "program": "dft", "known_error": "In 25 pure metals the vacancy's energy was 0.3 eV from the measured one on average and up to 1.1 eV off; no alloy or metallic compound was checked, and of magnetic compounds only two oxides, whose O vacancies were 0.3 and 0.9 eV too high."}, "notes": ["It is in a ferromagnetic supercell of 48 atoms that repeats every 9.6 Å.", "In the compound the chemical potential of Zr is at most its element's, and wherever it is lower, the vacancy costs less by as much.", "The remaining notes are on the crystal's structure and ground state.", "r²SCAN can give a metal moments that are too large, or that the real one lacks, and can choose the wrong order."], "caution": "The crystal's structure or ground state is in some doubt; see the notes after the results.", "structure": {"cell": {"a": 7.928, "c": 5.491}, "sites": [["Zr", "6g", 0.2443, 0, 0.25], ["Ti", "4d", "1/3", "2/3", 0], ["Ga", "6g", 0.5999, 0, 0.25]], "relaxed_in": "r²SCAN", "starting_structure": "a measured one from the Crystallography Open Database"}, "values": {"formation_energy_with_its_atom_put_in_its_element_eV": 3.76, "the_same_with_no_atom_moved_eV": 3.87, "element_as": "ω-Zr (space group P6/mmm, lower in r²SCAN than its usual form)", "change_of_net_moment_muB": 0.9}, "ground_state": {"method": "r²SCAN", "program": "dft", "energy_above_hull_meV_per_atom": 0, "magnetic_order": "ferromagnetic", "kind_of_order_is_decided_in_this_method": false}, "notes_on_the_results": {"notes": ["Relaxing moves the nearest atoms: 5 Ga by between 0.08 Å inwards and 0.16 Å outwards.", "A learned potential (PET-OMat) gave DFT its first guess, and found no other low minimum by pushing the atoms around this vacancy.", "The remaining notes are on the crystal's structure and ground state.", "The magnetic order is undecided, since the lowest states are too close to rank with confidence."]}, "run_times": {"this_property": ["The learned potential PET-OMat, relaxations of a supercell with a vacancy (47 atoms, 1 defect position): 32 s on 16 vCPUs (AMD EPYC).", "r²SCAN relaxation in a fixed cell, 2 runs (3×3×3 k-mesh, spin-polarised): 1.9 min (48 atoms, 4 steps) and 2.5 min (47 atoms, 5 steps) on 16 vCPUs (AMD EPYC).", "r²SCAN single point, 3 runs (spin-polarised): from 27 s (16 atoms, 588 k-points) to 5.6 min (47 atoms, 196 k-points) on 16 vCPUs (AMD EPYC), summing to 7.3 min.", "r²SCAN single point (16 atoms, 81 k-points, spin-polarised): 29 s on 4 vCPUs (AMD EPYC).", "Together these used 3.3 vCPU-hours.", "Its runs, timed or not, include those on the perfect crystal, but not any shared ones behind its element's energy."]}}